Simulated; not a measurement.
{"formula": "Sn(SO3)2", "space_group": "P2_1/c", "property": "Seebeck coefficient against doping and temperature", "of": {"carriers": "holes"}, "method": {"name": "Boltzmann equation at a constant relaxation time, on r²SCAN's bands with spin–orbit coupling", "program": "The DFT code and BoltzTraP2 26.3.1", "known_error": "In our only tests with gaps over 1 eV in r²SCAN, on three oxides and TiCoSb, whose gaps reach 2.2 eV, it fell short of all 14 measured coefficients, typically by a third. Our checks add no k-points between the lines that a note describes, so a value can occasionally be off by several times what they show, above all where many bands cross near an edge, as in a supercell."}, "notes": ["Each mass is that of one parabolic band with as many holes and the same conductivity or Seebeck coefficient.", "The values without an axis are for grains of all orientations side by side. In so low a symmetry the axes are the conductivity's principal ones, which are found anew at each doping and temperature.", "While one sign of carrier conducts, the coefficient depends on how the relaxation time changes with energy, and not on its length. The second set of values has scattering in proportion to the density of states, which in doped crystals missed measurements by more, nearly always falling short, and sometimes had the wrong sign.", "The highest power factor is sought among the dopings of 10¹⁷ to 10²¹ per cm³ that give the coefficient the carriers' own sign, and leave the Fermi level within 0.5 eV of the gap.", "Doping only moves the Fermi level in the static crystal's bands, which is crude at 10²¹ per cm³. Phonon drag and polarons are left out, and whether the crystal can be so doped or so heated isn't calculated.", "The remaining notes are on the crystal's structure and ground state.", "The gap in r²SCAN is typically 20 to 30% too narrow, by our tests."], "values": {"net_doping_per_cm3": [1e+18, 1e+19, 1e+20, 1e+21], "seebeck_coefficient_microvolt_per_K": {"300 K": [614, 417, 225, 75], "600 K": [701, 503, 306, 125], "900 K": [748, 550, 353, 163]}, "seebeck_coefficient_with_scattering_by_density_of_states_microvolt_per_K": {"300 K": [568, 370, 181, 41], "600 K": [649, 451, 255, 75], "900 K": [695, 496, 299, 108]}, "seebeck_coefficient_by_axis_microvolt_per_K": {"best conducting": {"300 K": [613, 415, 224, 75], "600 K": [703, 505, 309, 131], "900 K": [753, 555, 358, 170]}, "second": {"300 K": [608, 410, 218, 69], "600 K": [691, 493, 296, 114], "900 K": [736, 537, 340, 149]}, "third": {"300 K": [627, 429, 236, 81], "600 K": [710, 511, 314, 126], "900 K": [756, 558, 360, 168]}}, "conductivity_over_relaxation_time_1e18_per_ohm_m_s": {"300 K": [0.011, 0.11, 1.1, 9.9], "600 K": [0.0099, 0.098, 0.97, 8.7], "900 K": [0.0081, 0.081, 0.8, 7.1]}, "conductivity_over_relaxation_time_by_axis_1e18_per_ohm_m_s": {"best conducting": {"300 K": [0.014, 0.14, 1.4, 12], "600 K": [0.012, 0.12, 1.2, 11], "900 K": [0.01, 0.1, 1.0, 9.2]}, "second": {"300 K": [0.011, 0.11, 1.1, 9.1], "600 K": [0.0094, 0.094, 0.92, 7.8], "900 K": [0.0074, 0.074, 0.72, 6.1]}, "third": {"300 K": [0.008, 0.08, 0.81, 8.3], "600 K": [0.0079, 0.079, 0.78, 7.3], "900 K": [0.0067, 0.067, 0.66, 5.9]}}, "fermi_level_below_the_valence_band_top_eV": {"300 K": [-0.12, -0.06, 0.01, 0.13], "600 K": [-0.3, -0.18, -0.05, 0.11], "900 K": [-0.5, -0.32, -0.14, 0.07]}, "conductivity_mass_in_electron_masses": {"300 K": [2.6, 2.6, 2.6, 2.8], "600 K": [2.9, 2.9, 2.9, 3.2], "900 K": [3.5, 3.5, 3.5, 4.0]}, "seebeck_mass_in_electron_masses": {"300 K": [2.6, 2.6, 2.6, 2.6], "600 K": [2.5, 2.5, 2.5, 2.4], "900 K": [2.4, 2.4, 2.4, 2.3]}, "highest_power_factor_over_relaxation_time_1e10_W_per_m_K2_s": {"300 K": 6.5, "600 K": 14, "900 K": 19}, "doping_at_that_power_factor_per_cm3": {"300 K": 3e+20, "600 K": 6e+20, "900 K": 8e+20}, "seebeck_coefficient_at_that_power_factor_microvolt_per_K": {"300 K": 137, "600 K": 164, "900 K": 178}, "gap_of_these_bands_eV": 3.39}, "structure": {"cell": {"a": 4.734, "b": 8.421, "c": 7.083, "beta": 114}, "sites": [["Sn", "2a", 0, 0, 0], ["S", "4e", 0.3432, 0.1589, 0.7092], ["O", "4e", 0.0859, 0.0769, 0.7522], ["O", "4e", 0.2746, 0.1619, 0.2107], ["O", "4e", 0.3693, 0.6511, 0.581]], "relaxed_in": "r²SCAN", "starting_structure": "a guess, made by putting other elements into another crystal's structure, and relaxing or resizing it with learned potentials"}, "ground_state": {"method": "r²SCAN", "program": "dft", "energy_above_hull_meV_per_atom": 53, "magnetic_order": "none"}, "notes_on_the_results": {"notes": ["The bands have a gap of 3.39 eV, against a gap of 3.39 eV without spin–orbit coupling.", "Within 0.3 eV of their top, the valence bands have maxima at Γ (one valley).", "The sums count the calculated bands' states within 1.2 eV of the band edges, with BoltzTraP2's limit on the Fermi function's argument (fd._FD_XMAX) set to 60. For the second set, our script finds the mean squared velocity at each energy in bins of 0.005 meV, on up to eight randomly shifted k-meshes.", "BoltzTraP2 interpolated the bands from 887 k-points that symmetry leaves distinct, and misses further points near the edges by about 1 meV. The crystal's lattice planes lie up to 8.4 Å apart, so each k-point near a band edge was put on a line of 12 across the zone, at right angles to those planes. As a check, the sums were repeated with lines of half as many, and with a Fourier series that is smoother from one line to the next, each time with other random shifts. That changes the given tables of Seebeck coefficients and conductivities by 5% or less, with a coefficient's size taken as at least 86 μV/K and at most 500."]}, "run_times": {"this_property": ["r²SCAN+SOC single point with band energies, 3 runs (18 atoms, 40 k-points): from 37 s (bands at 113 k-points) to 87 s (bands at 192 k-points) on 16 vCPUs (Intel Xeon), summing to 2.8 min.", "r²SCAN+SOC single point with band energies, 3 runs (18 atoms, 40 k-points, bands at 192 k-points): 1.8 to 2.5 min each on 16 vCPUs (Intel Xeon), summing to 6.4 min.", "BoltzTraP2, band interpolation and Boltzmann transport, 3 runs (18 atoms, 8 bands): from 20 s to 23 s (both of those: 887 irreducible k-points) on 4 vCPUs (Intel Xeon), summing to 65 s.", "BoltzTraP2, band interpolation and search for valleys (18 atoms, 8 bands, 317 irreducible k-points): 3 s on 4 vCPUs (AMD EPYC).", "Together these used 2.5 vCPU-hours."]}}